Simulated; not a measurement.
{"formula": "Mg4Te3S", "space_group": "Pmn2_1", "property": "point defect", "of": {"defect": "Te on S's site"}, "method": {"name": "HSE06 supercell at one k-point, with the atoms held where r²SCAN+rVV10 left them after a search in PBEsol, and corrected for its size", "program": "VASP 6.6.1, with our DFT code for the band gap and the permittivities, and pydefect 0.10.1 for the correction", "known_error": "This sort of defect wasn't checked systematically, but donors' levels deeper than 0.1 eV were 0.3 eV from measured ones on average, and anion vacancies' 0.5 eV; it binds localised holes less deeply than our study in r²SCAN, by up to 2 eV in the widest gaps."}, "notes": ["Charges from +2 to −2 were calculated, in a supercell of 48 atoms whose images lie 10.5 Å apart. There, at one mean-value k-point, away from Γ, VASP relaxed 16 defect structures with PBEsol, and then, with r²SCAN+rVV10, the best at each charge that the defect held. A relaxation stops, often at its first step in the second functional, once it is predicted to gain under 4 meV more in the first or 8 meV in the second, and that gain is counted. One that runs out of steps may have up to 50 meV left. The size correction (after Kumagai and Oba) uses a static permittivity of 7.1 to 7.6 by axis.", "An electron that might trap itself beside it wasn't sought. Only the nearest neighbours are listed, so longer bonds may be left out.", "The remaining notes are on the crystal's structure and ground state.", "The gap in r²SCAN+rVV10 is typically 20 to 30% too narrow, by our tests.", "With spin–orbit coupling a gap in r²SCAN+rVV10 is usually too narrow, so it needn't be nearer the real one than the gap without."], "caution": "Some of these results are doubtful; see the notes after them.", "structure": {"cell": {"a": 8.837, "b": 7.648, "c": 7.172}, "sites": [["Mg", "2a", 0, 0.1335, 0], ["Mg", "2a", 0, 0.8259, 0.4546], ["Mg", "4b", 0.2308, 0.6783, 0.0009], ["Te", "2a", 0, 0.1581, 0.6114], ["Te", "4b", 0.2481, 0.3301, 0.1127], ["S", "2a", 0, 0.8285, 0.1112]], "relaxed_in": "r²SCAN+rVV10", "starting_structure": "a calculated one from the Alexandria database"}, "values": {"host_band_gap_eV": 3.34, "stable_charges": [0], "transition_levels": []}, "ground_state": {"method": "r²SCAN+rVV10", "program": "our DFT code", "energy_above_hull_meV_per_atom": 28, "magnetic_order": "none"}, "notes_on_the_results": {"notes": ["VASP then ran HSE06 on three of the defect's structures and on the perfect cell, with the atoms held. Those are the states that were stable in r²SCAN or might become so, and the hybrid hasn't tested any other charge. The valence-band top is the perfect cell's highest level, moved by r²SCAN's step from its k-point to the true top, and the gap of 3.3 eV is HSE06's by our DFT code. These values leave out spin–orbit coupling, which narrows the ground state's gap by 0.18 eV.", "The defect is neutral at every Fermi level, with no level found in the gap. No positive state was found to be stable in the gap (though the crossing (+1/0) lies only 0.18 eV inside the valence band). No negative state was found to be stable in the gap.", "Counting from the valence-band top, the study from r²SCAN+rVV10's energies, in the same gap, has (+1/0) at 0.14 eV. That study's energy at a charge of +1 isn't plain r²SCAN's, whose self-interaction tends to spread a carrier. The trapped hole's energy is taken from its orbital, as calculated in the same structure without that carrier.", "At a charge of 0, it has 4 Mg at 2.74 Å, where S had 4 Mg at 2.47 Å.", "HSE06 often makes so wide a gap too narrow, by a few tenths of an eV or, in the widest, by over 2 eV, so levels may lie further from one edge or both than is given, and one just inside the true gap may be missed.", "The remaining notes are on the crystal's structure and ground state.", "Learned potentials relaxed some other structures of this formula and put them higher, and DFT didn't calculate them, so one may still be lower."]}, "run_times": {"this_property": ["Our DFT code, r²SCAN single point, 2 runs (16 atoms): 15 s (24 k-points) and 38 s (96 k-points) on 4 vCPUs (AMD EPYC).", "Our DFT code, r²SCAN single point with band energies (16 atoms, 24 k-points, bands at 57 k-points): 16 s on 16 vCPUs (AMD EPYC).", "Our DFT code, r²SCAN single point with band energies, 2 runs (16 atoms): 25 s (24 k-points, bands at 11 k-points) and 28 s (54 k-points, bands at 4 k-points) on 4 vCPUs (AMD EPYC).", "Our DFT code, HSE06 single point with band energies (16 atoms, 3×3×3 k-mesh, bands at 3 k-points): 2.4 min on 16 vCPUs (AMD EPYC).", "Our DFT code, r²SCAN DFPT Γ-point phonons, permittivity and Born charges with their ground state (16 atoms, 24 k-points, further k-points of its own for the field's response): 1.7 min on 16 vCPUs (AMD EPYC).", "pydefect, finite-size charge corrections, 23 runs: 2 to 5 s each on 4 vCPUs (AMD EPYC), summing to 58 s.", "Its runs, timed or not, include those on the perfect crystal, and the semilocal search for the defect's structures."]}}